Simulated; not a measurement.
{"formula": "Ba2ZnSbP", "space_group": "P2_1/m", "property": "surface energy and band edges", "of": {"face": "(1 0 0)", "termination": "P, with Ba at 0.14 Å beneath it as cut"}, "method": {"name": "r²SCAN+rVV10 on a slab, with HSE06 for the band edges that are marked so", "program": "dft", "known_error": "In our tests on ten faces, ionisation energies were on average 0.4 eV off in HSE06 and 0.8 in r²SCAN, and up to 1.1 and 1.7 too low (MgO), and seven faces' affinities 0.3 and 0.4 eV off on average, and up to 0.9 and 1.2; the surface energy is untested."}, "notes": ["The cut breaks 4.4 Ba–P (3.06 Å) and 4.4 Ba–Sb (3.86 Å) bonds per nm², for the two new faces together.", "The slab is bare and stoichiometric. A learned potential (PET-OMat) chose its cut and starting positions, from which r²SCAN+rVV10 relaxed it, with its middle held. A reconstruction may have been missed.", "The values leave out spin–orbit coupling.", "The remaining notes are on the crystal's structure and ground state.", "Without spin–orbit coupling, a narrow gap in r²SCAN+rVV10 of a compound of Sb, Te, Hg or Tl can be too wide as well as too narrow."], "structure": {"cell": {"a": 7.73, "b": 4.583, "c": 9.902, "beta": 106.8}, "sites": [["Ba", "2e", 0.1944, 0.25, 0.396], ["Ba", "2e", 0.2333, 0.25, 0.9665], ["Zn", "2e", 0.5196, 0.25, 0.7391], ["Sb", "2e", 0.6732, 0.25, 0.3034], ["P", "2e", 0.8245, 0.25, 0.8259]], "relaxed_in": "r²SCAN+rVV10", "starting_structure": "a calculated one from the Alexandria database", "slab": {"atoms": 30, "thickness_A": 22.2, "surface_cell": {"a": 4.58, "b": 9.9, "gamma": 90.0}}}, "values": {"surface_energy_J_per_m2": 0.43, "ionisation_energy_eV": 3.04, "electron_affinity_eV": 2.42, "ionisation_energy_hse06_eV": 3.21, "electron_affinity_hse06_eV": 2.25, "gap_at_face_eV": 0.63, "tensile_surface_stress_averaged_over_directions_N_per_m": 0.8, "outer_atoms_move_out_from_slab_middle_A": {"P": 0.15}}, "ground_state": {"method": "r²SCAN+rVV10", "program": "dft", "energy_above_hull_meV_per_atom": 8, "magnetic_order": "none"}, "run_times": {"this_property": ["The learned potential PET-OMat, first guess at the structure, which DFT may not use (10 atoms): 8 s on 4 vCPUs (AMD EPYC).", "The learned potential PET-OMat, screening and relaxations of candidate slabs, 3 runs (at most 128 atoms): from 23 s (1 face) to 2.4 min (14 faces) on 16 vCPUs (Intel Xeon), summing to 3.6 min.", "r²SCAN+rVV10 relaxation in a fixed cell, 6 runs (15 k-points, cell with vacuum): from 17 s (20 atoms, 4 steps) to 34 s (30 atoms, 6 steps) on 16 vCPUs (AMD EPYC), summing to 2.4 min.", "r²SCAN+rVV10 single point, 6 runs (cell with vacuum): from 11 s (20 atoms, 21 k-points) to 40 s (30 atoms, 21 k-points) on 16 vCPUs, summing to 2.0 min.", "r²SCAN+rVV10 single point, 6 runs: from 14 s (10 atoms, 105 k-points) to 25 s (20 atoms, 8 k-points, cell with vacuum) on 4 vCPUs (AMD EPYC), summing to 1.9 min.", "r²SCAN+rVV10 single point with band energies, 3 runs (30 atoms, cell with vacuum): from 32 s (28 k-points, bands at 22 k-points) to 42 s (21 k-points, bands at 18 k-points) on 16 vCPUs (AMD EPYC), summing to 1.8 min.", "r²SCAN+rVV10 single point with band energies, 2 runs (10 atoms, bands at 1 k-point): 12 s (50 k-points) and 14 s (70 k-points) on 4 vCPUs (AMD EPYC).", "HSE06 single point with band energies (10 atoms, 50 k-points, bands at 1 k-point): 21 s on 16 vCPUs (AMD EPYC).", "HSE06 single point, 3 runs (20 atoms, cell with vacuum): from 46 s to 73 s (both of those: 8 k-points) on 16 vCPUs (AMD EPYC), summing to 2.8 min.", "Together these used 3.6 vCPU-hours.", "These runs were for 3 cuts of its faces together."]}}